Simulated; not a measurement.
{"what": "The passage of one Mn atom through monolayer 1H-NbS₂ with one S vacancy in the upper face.", "series": ["Metals through monolayer 1H-NbS₂ with one S vacancy in the upper face (the metal changes)", "Mn through openings in monolayer 1H-NbS₂ (the opening changes)", "Mn through sheets with one chalcogen vacancy in the upper face (the sheet changes)"], "method": "Plane-wave PAW DFT in our DFT code, with a smooth cutoff about 480 eV, Gaussian smearing of 0.1 eV, a dipole correction and a search for lower electronic states at each minimum and top. Structures, and every value that names no other method, are from rev-vdW-DF2 on a shifted 2×2 k-mesh, at its own lattice constant. The values of r²SCAN+rVV10, RPBE are single points at those structures, and not their own minima or saddles. RPBE has no dispersion. In our tests r²SCAN+rVV10 made cells of this sheet magnetic with no guest, which is probably false and makes that method's values noisy. Each value under energies includes the change that rev-vdW-DF2 gave on a shifted 4×4 k-mesh. The periodic cell is neutral, with one guest, and the sheet free-standing, with no substrate, metal film or field. Energies are static, with no zero-point or thermal terms, and with collinear spin and no spin–orbit coupling.", "search": "The learned potential PET-MAD-S 1.6 proposed the structures: it dropped the atom on up to ten spots of each face (or of one, where they're alike) and put it at 16 random places in the sheet, all within 2.5 Å of the defect's middle, and relaxed 14 ways through, of which 3 had their minima relaxed in DFT. The minima and tops given here were then relaxed in rev-vdW-DF2, with every atom free and the cell fixed, the tops by a climbing elastic band. The atom was also dropped into the widest channel, and straight over the potential's best landing, in rev-vdW-DF2 itself. The path is the lowest over all those hops, which may be joined through copies by symmetry. Hops that looked far lower than the highest weren't climbed. No path was tried on which the atom stays behind in place of one of the sheet's, so a lower route may exist. The landings and the path were chosen on the coarser k-mesh. In choosing the deepest minimum, one more within 0.15 eV of the lowest was also compared on the finer one.", "lab_check": "The barriers are unchecked, as we found no measured one for a metal's passage through a known opening. Against related measurements, mostly on supported sheets or bulk crystals, r²SCAN+rVV10 missed two of our marks. Taking a top under the free atom's energy plus 0.3 eV as passable, it gave 4 of 5 reported outcomes (3 of them inferred with DFT's help), but not the only one that was blocked, Au at bilayer silica. For K on graphene it gave a binding 46% (0.46 eV) stronger, and a height just over 7% lower, than those on graphite, against marks of 25% and 7%. It met our marks on 6 bond lengths in graphene's holes (1.2% off on average; 4 are EXAFS fits of N-doped carbon powders) and on adatoms' sites and magnetism (5 of 6 right, but not Co's site).", "known_errors": "The search can miss a lower path or minimum. A second one, with other random starts and twice the effort, moved 5 of 58 random cases' barriers by over 0.1 eV: one down by 0.4 eV (53%), and four up by 8 to 14%. Another learned potential led DFT to a barrier over 0.1 eV lower in 2 of 27 (by 4 to 5%), and to such a deeper minimum in 1 of 28 (by 7% of its binding). Cells about twice as large moved 10 barriers by 0.05 eV on average (1.5% of their mean, but 45% of the smallest), and their binding energies by up to 7%, though the cases that depend most on the k-mesh weren't among them. In 4 cases VASP, on the same structures, differed by up to 0.02 eV in the barrier (at most 8%) and up to 0.13 eV in the binding energy (29% of that one).", "definitions": "A minimum counts if the guest has pulled none of the sheet's atoms from its place and lies within 3.3 Å of the defect's axis, or else only where no other was found. A landing is the lowest such one that an atom dropped from that side relaxed into, which can lie within the sheet, or at which the proposed paths stopped at over 2.1 Å from the middle on that side, if the way from there has the same top. A barrier is the path's top over that landing, so it leaves out the energy to get away again afterwards. The binding energy is the free atom's and the empty sheet's, less that of the deepest minimum that counts, which needn't lie on the path. A height is over the sheet's middle plane, as that lies about the atom. The solid metal is Mn started in its antiferromagnetic γ form, which in r²SCAN+rVV10 slides to bcc.", "empty_sheet": {"cell": "Nb16S31", "unstrained_lattice_constant_A": 3.332, "faces_are_alike": false, "widest_straight_channel_radius_to_the_nuclei_A": 1.91, "cell_moment_muB": {"rev-vdW-DF2": 0.0, "r²SCAN+rVV10": 0.02, "RPBE": 0.0}, "work_function_of_the_upper_face_eV": 6.08, "about": "This is the lowest form that was found from starts near the plain cut. One whose atoms have hopped to other sites could be lower.", "largest_move_as_the_opening_relaxed_A": 0.56}, "free_atom_moment_muB": {"rev-vdW-DF2": 5.0, "r²SCAN+rVV10": 5.0, "RPBE": 5.0}, "outcome": "In rev-vdW-DF2 the cell's moment is 4 μB at the upper landing and 1 at the top, so the barrier assumes that the spin changes freely on the way.", "energies": {"barrier_from_above_eV": {"rev-vdW-DF2": 1.71, "r²SCAN+rVV10": 2.48, "RPBE": 1.72}, "barrier_from_below_eV": {"rev-vdW-DF2": 2.1, "r²SCAN+rVV10": 2.67, "RPBE": 2.02}, "binding_energy_eV": {"rev-vdW-DF2": 3.54, "r²SCAN+rVV10": 3.45, "RPBE": 2.96}, "top_over_the_free_atom_eV": {"rev-vdW-DF2": -1.45, "r²SCAN+rVV10": -0.77, "RPBE": -0.94}, "deepest_minimum_over_the_solid_metal_eV": {"rev-vdW-DF2": 0.39}, "top_over_the_solid_metal_eV": {"rev-vdW-DF2": 2.49}, "deepest_minimum_over_an_adatom_on_the_perfect_sheet_eV": {"rev-vdW-DF2": 0.47, "r²SCAN+rVV10": 0.27, "RPBE": 0.43}, "top_over_an_adatom_on_the_perfect_sheet_eV": {"rev-vdW-DF2": 2.56, "r²SCAN+rVV10": 2.94, "RPBE": 2.45}}, "agreement": {"barrier_from_above": "The 3 functionals span 0.77 eV (45% of rev-vdW-DF2's value), and agree on the sign.", "binding_energy": "The 3 functionals span 0.58 eV (16% of rev-vdW-DF2's value), and agree on the sign.", "top_over_the_free_atom": "The 3 functionals span 0.68 eV (47% of rev-vdW-DF2's value), and agree on the sign."}, "rates": {"about": "log₁₀ of the passages a second of an atom at the upper landing, by Arrhenius's law with an assumed, and not calculated, attempt frequency of 10¹³ per second. It leaves out getting away on the far side, and the atom's leaving by easier ways.", "at_100_C": {"rev-vdW-DF2": -10.1, "r²SCAN+rVV10": -20.5, "RPBE": -10.2, "spread_in_decades": 10.4}, "at_400_C": {"rev-vdW-DF2": 0.2, "r²SCAN+rVV10": -5.6, "RPBE": 0.1, "spread_in_decades": 5.8}}, "landing_from_above": {"height_A": 2.06, "nearest_neighbours_A": {"S": [2.32, 2.32], "Nb": [2.77, 2.78]}, "guest_hirshfeld_moment_muB": 4.01, "guest_bader_charge_e": 0.56, "largest_move_of_a_sheet_atom_A": 0.51, "cell_moment_muB": {"rev-vdW-DF2": 4.17, "r²SCAN+rVV10": 4.76, "RPBE": 4.42}, "work_function_of_the_upper_face_eV": 5.78}, "landing_from_below": {"height_A": -2.11, "nearest_neighbours_A": {"S": [2.21, 2.21, 2.21], "Nb": [2.84, 2.84, 2.94]}, "guest_hirshfeld_moment_muB": 3.27, "guest_bader_charge_e": 0.8, "largest_move_of_a_sheet_atom_A": 0.17, "cell_moment_muB": {"rev-vdW-DF2": 3.97, "r²SCAN+rVV10": 5.55, "RPBE": 4.46}, "work_function_of_the_upper_face_eV": 6.03}, "top_of_the_path": {"height_A": -0.52, "nearest_neighbours_A": {"S": [2.16, 2.18, 2.25], "Nb": [2.51, 2.75, 2.82, 3.1]}, "guest_hirshfeld_moment_muB": 1.93, "guest_bader_charge_e": 0.56, "sheet_bonds_opened": ["Nb–S from 2.38 to 3.36 Å", "Nb–S from 2.43 to 4.00 Å", "Nb–S from 2.49 to 4.52 Å", "Nb–S from 2.50 to 3.74 Å"], "sheet_bonds_made": ["Nb–S from 3.93 to 2.41 Å"], "largest_move_of_a_sheet_atom_A": 2.09, "cell_moment_muB": {"rev-vdW-DF2": 1.39, "r²SCAN+rVV10": 1.04, "RPBE": 1.24}, "work_function_of_the_upper_face_eV": 5.86, "energy_of_bending_the_sheet_alone_eV": 3.4}, "path": {"about": "From above to below, in rev-vdW-DF2, without the finer mesh. Energies count from the landing from above, and the images' include the smearing's entropy.", "steps": [{"minimum_eV": 0.0, "height_A": 2.06, "nearest_neighbours_A": {"S": [2.32, 2.32], "Nb": [2.77, 2.78]}}, {"hop": "climbed", "top_eV": 0.19, "images_height_A": [2.06, 1.96, 1.75, 1.51, 1.42, 1.44], "images_eV": [0.01, 0.06, 0.19, 0.1, 0.01, -0.01], "images_cell_moment_muB": [4.2, 4.1, 3.8, 3.5, 3.5, 3.7]}, {"minimum_eV": -0.01, "height_A": 1.44, "nearest_neighbours_A": {"S": [2.27, 2.27, 2.4], "Nb": [2.69, 2.69, 2.98]}}, {"hop": "climbed", "top_eV": 1.01, "images_height_A": [1.44, 1.36, 1.38, 1.42, 1.44, 1.19, 0.62, 0.42], "images_eV": [-0.01, 0.16, 0.27, 0.59, 1.02, 0.86, 0.58, 0.39], "images_cell_moment_muB": [3.7, 3.4, 3.3, 3.8, 4.2, 3.6, 2.1, 1.6]}, {"minimum_eV": 0.38, "height_A": 0.42, "nearest_neighbours_A": {"S": [2.2, 2.2, 2.27, 2.27], "Nb": [2.54, 2.88, 3.0]}}, {"hop": "climbed", "top_eV": 1.73, "images_height_A": [0.42, 0.01, -0.52, -0.78, -0.91, -1.14], "images_eV": [0.39, 0.88, 1.74, 1.58, 1.43, 1.4], "images_cell_moment_muB": [1.6, 2.2, 1.4, 2.4, 3.0, 3.0]}, {"minimum_eV": 1.37, "height_A": -1.14, "nearest_neighbours_A": {"S": [2.2, 2.25, 2.25, 2.41], "Nb": [2.62, 2.77, 2.94]}}, {"hop": "climbed", "top_eV": 1.65, "images_height_A": [-1.14, -1.34, -1.42, -1.86, -1.99, -1.54, -1.66, -2.05, -2.11], "images_eV": [1.4, 1.66, 1.24, 0.85, 0.41, 1.09, 1.06, 0.07, -0.36], "images_cell_moment_muB": [3.0, 3.0, 3.1, 4.0, 3.9, 3.5, 3.7, 3.9, 4.2], "its_dips_relaxed": [{"minimum_eV": -0.36, "height_A": -2.11, "nearest_neighbours_A": {"S": [2.21, 2.21, 2.21], "Nb": [2.84, 2.84, 2.94]}}]}, {"minimum_eV": -0.38, "height_A": -2.11, "nearest_neighbours_A": {"S": [2.21, 2.21, 2.21], "Nb": [2.84, 2.84, 2.94]}}], "crosses_this_far_from_the_axis_A": 2.2, "higher_paths_tops_eV": [1.86, 1.87]}, "structures": {"about": "Cartesian positions in Å, from rev-vdW-DF2, of the guest and of 24 of the sheet's atoms about its way.", "cell": [[13.329, 0.0, 0.0], [-6.664, 11.543, 0.0], [0.0, 0.0, 17.0]], "empty": ["Nb -1.89 1.09 -0.05", "S 0.00 0.00 -1.00", "Nb -3.37 3.80 0.00", "S -1.65 2.89 1.57", "S -1.70 2.93 -1.62", "Nb 0.01 -2.19 -0.06", "S 1.67 -2.87 1.56", "S 1.69 -2.93 -1.63", "Nb 1.90 1.09 -0.06", "S 3.32 -0.01 1.56", "S 3.38 0.00 -1.63", "Nb 0.00 3.83 -0.02", "S 1.65 2.88 1.57", "S 1.69 2.93 -1.63", "S -4.97 -2.87 1.56", "S -4.99 -2.88 -1.57", "Nb -4.98 1.02 0.00", "S -3.33 -0.01 1.57", "S -3.38 0.00 -1.62", "S -5.02 2.90 1.59", "Nb -1.61 -4.82 0.00", "Nb -3.31 -1.92 -0.02", "S -1.67 -2.87 1.57", "S -1.69 -2.93 -1.63"], "landing_from_above": ["Mn -1.14 -0.66 2.03", "Nb -1.72 0.97 -0.15", "S 0.04 0.03 -1.50", "Nb -3.33 3.81 0.02", "S -1.61 2.81 1.52", "S -1.67 2.93 -1.62", "Nb -0.02 -1.97 -0.15", "S 1.63 -2.80 1.52", "S 1.70 -2.91 -1.62", "Nb 1.78 1.03 -0.09", "S 3.26 0.00 1.56", "S 3.37 0.00 -1.62", "Nb 0.01 3.83 -0.03", "S 1.63 2.83 1.56", "S 1.69 2.92 -1.62", "S -4.98 -2.88 1.59", "S -4.99 -2.88 -1.55", "Nb -4.99 0.99 0.02", "S -3.32 0.02 1.62", "S -3.38 -0.02 -1.58", "S -4.99 2.90 1.60", "Nb -1.64 -4.82 0.02", "Nb -3.34 -1.93 0.02", "S -1.65 -2.88 1.62", "S -1.71 -2.92 -1.58"], "landing_from_below": ["Mn -1.52 -0.88 -2.14", "Nb -1.90 1.06 -0.10", "S 0.11 0.06 -0.99", "Nb -3.35 3.81 0.01", "S -1.64 2.85 1.55", "S -1.69 2.94 -1.63", "Nb -0.03 -2.18 -0.10", "S 1.65 -2.84 1.55", "S 1.70 -2.93 -1.63", "Nb 1.92 1.11 0.07", "S 3.36 -0.03 1.63", "S 3.38 0.03 -1.56", "Nb 0.00 3.82 -0.01", "S 1.66 2.93 1.63", "S 1.72 2.92 -1.56", "S -4.97 -2.87 1.54", "S -5.03 -2.90 -1.62", "Nb -5.02 1.00 -0.01", "S -3.32 -0.02 1.51", "S -3.49 0.05 -1.75", "S -5.00 2.88 1.59", "Nb -1.64 -4.84 -0.01", "Nb -3.36 -1.94 -0.10", "S -1.68 -2.87 1.51", "S -1.70 -3.05 -1.75"], "top_of_the_path": ["Mn -2.36 -0.16 -0.52", "Nb -2.57 2.38 -1.54", "S -0.21 0.19 -0.61", "Nb -3.68 3.99 0.66", "S -1.67 2.72 0.68", "S -0.92 3.21 -2.83", "Nb -0.02 -2.07 0.18", "S 1.68 -2.84 1.72", "S 1.59 -2.91 -1.43", "Nb 1.94 0.97 -0.18", "S 3.34 0.02 1.55", "S 3.49 -0.10 -1.64", "Nb 0.14 3.84 -0.56", "S 1.56 2.82 1.31", "S 1.95 2.81 -1.82", "S -5.17 -3.10 1.82", "S -4.91 -2.92 -1.35", "Nb -4.95 0.83 -0.02", "S -3.28 -0.08 1.53", "S -3.58 0.32 -2.24", "S -5.17 2.65 1.83", "Nb -1.66 -4.87 0.14", "Nb -3.36 -2.24 0.47", "S -1.57 -3.07 1.87", "S -1.76 -2.77 -1.36"]}, "run_times": ["relaxation with rev-vdW-DF2 in our DFT code (3 atoms): 11 s on 8 vCPUs (AMD EPYC).", "starting structures, relaxed by the learned potential PET-MAD-S 1.6 (47 atoms): 49 s on 4 vCPUs (AMD EPYC).", "rev-vdW-DF2 relaxations in our DFT code, with searches for lower electronic states, 39 runs (47 to 48 atoms): 53 to 917 s each on 16 vCPUs (AMD EPYC, Intel Xeon).", "a search for resting places and paths, by the learned potential PET-MAD-S 1.6 (48 atoms): 874 s on 8 vCPUs (Intel Xeon).", "rev-vdW-DF2 climbing elastic band in our DFT code, with a search for lower electronic states at its top, 11 runs (48 atoms): 433 to 1,010 s each on 16 vCPUs (AMD EPYC).", "single points in our DFT code, with searches for lower electronic states, by rev-vdW-DF2, r²SCAN+rVV10, RPBE, 6 runs (1 to 48 atoms): 50 to 1,404 s each on 16 vCPUs (AMD EPYC, Intel Xeon, Intel Xeon 6975P-C).", "single points in our DFT code, with searches for lower electronic states, by rev-vdW-DF2 (47 atoms): 67 s on 16 vCPUs (AMD EPYC).", "rev-vdW-DF2 relaxation of the solid metal in our DFT code (2 atoms): 14 s on 8 vCPUs (AMD EPYC)."]}